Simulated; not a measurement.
{"formula": "NdAsO4", "space_group": "I4_1/a", "property": "relaxed structure and formation energy", "method": {"name": "r²SCAN", "program": "our DFT code", "known_error": "On compounds of trivalent lanthanides with 4f in the core in our tests, it missed measured volumes by 1.5% and five formation enthalpies by 0.1 eV per atom on average. Its competing phases and elements may have used any of our builds. Put on one zero, their energies agreed within 0.13 meV per atom in nine of ten, but about one magnetic run in fifty ended in another state."}, "notes": ["A learned potential took the relaxation's first steps, and DFT finished it. No distortion of lower symmetry was looked for, except any that an order of spins or orbitals brings, so the crystal may be unstable against one.", "The hull is built from a list of measured and predicted phases of these elements, in the same method. Most of those were relaxed by a learned potential and then loosely by DFT, which in a few left the potential's cell as it was.", "The formation energy is relative to double hcp Nd, black As (not its usual form) and O₂ molecules.", "Nd is calculated as trivalent, with its 4f electrons held in the core, so their moment and levels are left out. Its PAW file is pslibrary's, regenerated with an added f projector that was set by agreement with VASP.", "Holding 4f in the core leaves false steps in formation energy from one lanthanide to the next. In our tests against measurement, and relative to La₂O₃, the sesquioxides in plain r²SCAN are bound too weakly by 0.4 eV for each Pr, 0.25 for Nd and 0.1 for Sm, and too strongly by up to 0.1 for Tb to Er and 0.2 for Tm. Gd's and Lu's, with 4f in the valence, are 0.15 and 0.2 too weak on that scale. The steps are smaller in alloys. The energy above the hull mostly cancels these steps. A frozen 4f shell overstates the lanthanides' contraction. In our r²SCAN tests against measured cells, insulators' volumes were typically 2% too large with Pr or Nd and 1 to 2% too small with Dy to Tm, against 0.5% too large with Y, La or Lu.", "The gap in r²SCAN is usually too narrow, but the 4f levels that are left out, above all Pr's and Tb's, can really lie inside a wide gap, and make the real one narrower still."], "values": {"formation_energy_eV_per_atom": -2.572, "energy_above_hull_meV_per_atom": 0, "band_gap_eV": 5.01, "gap_is_direct": true, "least_direct_gap_eV": 5.01, "density_g_per_cm3": 6.16, "volume_Å3_per_atom": 12.71, "magnetic_order_without_4f_moments": "none", "dimensions_of_bonding": 3, "is_polar": false, "nearest_neighbours_Å": {"As–O": 1.7, "Nd–O": 2.45}, "neighbours": {"Nd": "8 O (4 at 2.45 and 4 at 2.49 Å) [NdO₈ triangular dodecahedron]", "As": "4 O at 1.70 Å [AsO₄ tetrahedron, angles 106 to 116°]", "O": "1 As at 1.70 Å and 2 Nd at 2.45 and 2.49 Å"}, "shortest_distances_of_other_pairs_Å": {"Nd–Nd": 3.87}, "lowest_mixture_of_other_formulas": [{"formula": "NdAs3O9", "space_group": "C222_1", "share_of_atoms": 0.542, "formation_energy_eV_per_atom": -1.802, "structure_is_by_analogy": true}, {"formula": "Nd3O3(AsO4)", "space_group": "C2/m", "share_of_atoms": 0.458, "formation_energy_eV_per_atom": -3.075, "structure_is_by_analogy": true}], "energy_above_that_mixture_meV_per_atom": -187}, "structure": {"origin_choice": 2, "cell": {"a": 5.121, "c": 11.634}, "sites": [["Nd", "4a", 0, 0.25, 0.125], ["As", "4b", 0, 0.25, 0.625], ["O", "16f", 0.1351, 0.004, 0.7024]], "relaxed_in": "r²SCAN", "before_relaxation": {"source": "a calculated one from the Materials Project", "space_group": "I4_1/a", "origin_choice": 2, "cell": {"a": 5.126, "c": 11.617}, "sites": [["Nd", "4a", 0, 0.25, 0.125], ["As", "4b", 0, 0.25, 0.625], ["O", "16f", 0.137, 0.0039, 0.7028]]}}, "notes_on_the_results": {"notes": ["Through its 8 O, Nd shares edges with 4 Nd, and corners with 8 As. Through its 4 O, As shares corners with 8 Nd.", "Another structure of this formula, one from the Materials Project in space group I4_1/amd, lies 3 meV per atom above the crystal, which counts as a tie, and its volume is about 13% larger.", "The relaxed crystal is itself among the listed phases, one from the Materials Project, and the Materials Project or the COD lists a sample in its space group.", "No moments survive from a start with parallel spins.", "The band gap is direct, at Γ."]}, "run_times": {"relaxation_and_ground_state": ["Our DFT code, r²SCAN single point, 2 runs (12 atoms): 10 s (75 k-points, spin-polarised) and 15 s (256 k-points) on 4 vCPUs (AMD EPYC).", "Our DFT code, r²SCAN relaxation (12 atoms, 75 k-points, 5 steps): 12 s on 4 vCPUs (AMD EPYC).", "Our DFT code, r²SCAN single point with band energies, 2 runs (12 atoms, 75 k-points): 9 s (bands at 11 k-points) and 16 s (bands at 80 k-points) on 4 vCPUs (AMD EPYC).", "Together these used 4.1 vCPU-minutes."]}}